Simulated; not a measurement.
{"formula": "HgCd3S4", "space_group": "P-43m", "property": "point defect", "of": {"defect": "S on Hg's site"}, "method": {"name": "HSE06 supercell at one k-point, with the atoms held where r²SCAN+rVV10 left them after a search in PBEsol, and corrected for its size", "program": "VASP 6.6.1, with our DFT code for the band gap and the permittivities, and pydefect 0.10.1 for the correction", "known_error": "This sort of defect wasn't checked systematically, but donors' levels deeper than 0.1 eV were 0.3 eV from measured ones on average, and anion vacancies' 0.5 eV."}, "notes": ["Charges from +4 to −2 were calculated, in a supercell of 48 atoms whose images lie 10.2 Å apart. There, at one mean-value k-point, away from Γ, VASP relaxed 25 defect structures with PBEsol, and then, with r²SCAN+rVV10, the best at each charge that the defect held. A relaxation stops, often at its first step in the second functional, once it is predicted to gain under 4 meV more in the first or 8 meV in the second, and that gain is counted. One that runs out of steps may have up to 50 meV left. The size correction (after Kumagai and Oba) uses a static permittivity of 11.4.", "VASP then ran HSE06 on six of the defect's structures and on the perfect cell, with the atoms held. Those are the states that were stable in r²SCAN or might become so, and the hybrid hasn't tested any other charge. The valence-band top is the perfect cell's highest level, moved by r²SCAN's step from its k-point to the true top, and the gap of 1.7 eV is HSE06's by our DFT code. These values leave out spin–orbit coupling, which hardly changes the ground state's gap.", "Only the nearest neighbours are listed, so longer bonds may be left out.", "The remaining notes are on the crystal's structure and ground state.", "Without spin–orbit coupling, a narrow gap in r²SCAN+rVV10 of a compound of Sb, Te, Hg or Tl can be too wide as well as too narrow."], "caution": "Some of these results are doubtful; see the notes after them.", "values": {"host_band_gap_eV": 1.66, "stable_charges": [2, 1, 0], "transition_levels": [{"charges": "+2/+1", "above_valence_band_eV": 0.08, "below_conduction_band_eV": 1.58}, {"charges": "+1/0", "above_valence_band_eV": 0.65, "below_conduction_band_eV": 1.02}]}, "structure": {"cell": {"a": 5.861}, "sites": [["Hg", "1a", 0, 0, 0], ["Cd", "3c", 0, 0.5, 0.5], ["S", "4e", 0.2518, 0.2518, 0.2518]], "relaxed_in": "r²SCAN+rVV10", "starting_structure": "a calculated one from the Alexandria database"}, "ground_state": {"method": "r²SCAN+rVV10", "program": "our DFT code", "energy_above_hull_meV_per_atom": 15, "magnetic_order": "none"}, "notes_on_the_results": {"notes": ["As the Fermi level rises through the gap, the defect's charge goes from +2 to +1, then 0. (+2/+1) lies 0.08 eV above the valence-band top and 1.58 eV below the conduction-band bottom. (+1/0) lies 0.65 eV above the valence-band top and 1.02 eV below the conduction-band bottom. No negative state was found to be stable in the gap (though the crossing (0/−1) lies only 0.02 eV inside the conduction band).", "Counting from the valence-band top, the study from r²SCAN+rVV10's energies, in the same gap, has (+2/+1) at 0.15 eV; (+1/0) at 0.62 eV; (0/−1) at 1.53 eV; (−1/−2) at 1.57 eV.", "At a charge of +2, it has 4 S at 2.04 to 2.72 Å, where Hg had 4 S at 2.56 Å. At a charge of +1, with one unpaired electron and 78% of the atoms' spin on three S, it has 2 S at 2.11 Å, where Hg had 4 S at 2.56 Å (of which 2 S are now 2.93 Å away), and lies 0.5 Å off the site. At a charge of 0, it has 3 S at 2.18 to 2.75 Å, where Hg had 4 S at 2.56 Å (of which 1 S is now 3.30 Å away), and lies 0.9 Å off the site.", "That near the valence-band top, and at so high a charge, (+2/+1) may not lie in the gap at all, given the error of the correction for the cell's size."]}, "run_times": {"this_property": ["Our DFT code, r²SCAN single point, 2 runs (8 atoms): 5 s (54 k-points) and 10 s (256 k-points) on 4 vCPUs (AMD EPYC).", "Our DFT code, r²SCAN single point with band energies, 3 runs (8 atoms): from 6 s (5×5×5 k-mesh, bands at 4 k-points) to 8 s (54 k-points, bands at 19 k-points) on 4 vCPUs (AMD EPYC), summing to 21 s.", "Our DFT code, HSE06 single point (8 atoms, 5×5×5 k-mesh): 24 s on 16 vCPUs (AMD EPYC).", "Our DFT code, r²SCAN DFPT Γ-point phonons, permittivity and Born charges with their ground state (8 atoms, 108 k-points, 500-point k-mesh for the density and further k-points of its own for the field's response): 48 s on 16 vCPUs (AMD EPYC).", "pydefect, finite-size charge corrections, 31 runs: 2 to 3 s each on 4 vCPUs, summing to 65 s.", "Its runs, timed or not, include those on the perfect crystal, and the semilocal search for the defect's structures."]}}